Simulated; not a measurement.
{"formula": "UBi", "space_group": "R-3m", "property": "magnetic ground state among collinear orders", "method": {"name": "r²SCAN+rVV10", "program": "dft", "known_error": "On compounds of Ce, Yb and the actinides in our tests, it told rightly whether a magnet has a net moment or is an antiferromagnet in 29 of 41, and gave moments to 30 of 43 that have no magnetic order."}, "notes": ["The moments are spins alone, and a site's is that within a sphere whose radius is about 0.4 of its atom's shortest bond.", "The values with spin–orbit coupling rest on a further run, with no atom moved and the spins started along c. All the others leave it out.", "The polarisation is averaged over about 0.1 eV.", "A partly filled 5f shell has several states in r²SCAN, and a calculation can end in one that is up to 0.1 eV per atom above the lowest, with another gap and another ranking of the magnetic orders. In our tests, r²SCAN's volumes for metals with moments on uranium ran from 4% too small to 7% too large. An order of the 5f electrons can distort a crystal far more here than it really does: in our tests it strained a cubic one by 3.5%.", "The moments on uranium are the spins alone, without the orbital moment, which opposes the spin and is usually as large or larger. The real moments on uranium, and their order, may be quite different, and in many such metals they vanish.", "DFT can miss strong correlation in the 5f bands of uranium, so the real states at the Fermi level may be quite different.", "r²SCAN+rVV10 can give a metal moments that are too large, or that the real one lacks, and can choose the wrong order."], "caution": "Some of these results are doubtful; see the notes after them.", "structure": {"cell": {"a": 4.443, "c": 11.601}, "sites": [["U", "3a", 0, 0, 0], ["Bi", "3b", 0, 0, 0.5]], "relaxed_in": "r²SCAN+rVV10", "starting_structure": "a measured one from the Crystallography Open Database"}, "values": {"magnetic_order": "ferromagnetic", "kind_of_order_is_decided_in_this_method": false, "net_moment_μB_per_formula_unit": 2.94, "magnetisation_T": 0.52, "site_moments_μB": {"U": 2.71, "Bi": -0.1}, "spin_polarisation_at_fermi_level_percent": 25, "with_spin_orbit": {"sizes_of_spin_moments_μB": {"U": 2.58}, "net_spin_moment_μB_per_formula_unit": 2.83}, "without_it_on_the_same_k_points": {"sizes_of_spin_moments_μB": {"U": 2.71}, "net_spin_moment_μB_per_formula_unit": 2.93}, "list_of_orders_from_another_structure_or_filling": [{"order": "spins opposed in half of the U–U pairs at 4.57 Å and all at 6.47 Å", "energy_meV_per_magnetic_atom": -10.7}, {"order": "parallel spins", "energy_meV_per_magnetic_atom": 0}, {"order": "spins opposed in 2/3 of the U–U pairs at 4.57 Å and none at 6.47 Å", "energy_meV_per_magnetic_atom": 3.6}, {"order": "spins opposed in 2/3 of the U–U pairs at 4.57 Å and 1/3 at 6.47 Å", "energy_meV_per_magnetic_atom": 281}]}, "measured": ["The measured ordered moment of its U atoms is 3 μB (quoted by Collins et al., Journal of Applied Physics, 1999). In U the orbital moment opposes the spin and is often the larger, so the measured moment can't be compared with a calculated spin, and any nearness of the two is chance. The order that was measured isn't listed here, so this moment says nothing for or against the calculated order.", "An ordered moment that is measured by neutrons includes the orbital part, and in an antiferromagnet is lowered by zero-point fluctuations of the spins, while a calculated one is the spin within a sphere.", "Measured on UBi (Fm-3m): ordered moment 3 μB (for U)."], "ground_state": {"method": "r²SCAN+rVV10", "program": "dft", "energy_above_hull_meV_per_atom": 0}, "notes_on_the_results": {"notes": ["By their coarse meshes of k-points, the list's energies can be several meV off.", "The runs in the list of orders had another structure, spin state or filling of the orbitals than the ground state, so their energies don't measure the coupling of its spins.", "The crystal's relaxation began in space group Fm-3m with 2 atoms in the primitive cell, and didn't keep that symmetry.", "The magnetic order is undecided, since an order that lay near or below parallel spins in rougher runs has no final run on this structure. The values are for the lowest that has one.", "This is the lowest state found from five collinear starts. The list's distances and energies, per U, are from rougher runs with fewer k-points, on the structure to which parallel spins first relaxed. With the two compared states relaxed and with the full k-points, the best other state lies 34 meV per U higher. The list leaves out the state without moments, which lies at +1731.", "Parallel spins gain 71 meV per U by a distortion that changes the crystal's symmetry, to which an opposed order led. Much of that gain may come from another filling of the f orbitals, and not from the atoms' moves.", "Another order, which lay 3.6 meV per U above parallel spins in the rougher runs, has no final run on this state's structure. So their lead may be smaller.", "Spin–orbit coupling takes the ground state's density of states at the Fermi level from 0.19 to 0.24 per eV per atom."]}}